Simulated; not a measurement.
{"formula": "Sr3Rh", "space_group": "Cmcm", "property": "relaxed structure and formation energy", "method": {"name": "r²SCAN+rVV10", "program": "dft", "known_error": "On layered crystals in our tests, it missed measured formation enthalpies by 0.08 eV per atom and volumes by 1.9% on average. Its competing phases and elements may have used any of our builds. Put on one zero, their energies agreed within 0.13 meV per atom in nine of ten, but about one magnetic run in fifty ended in another state."}, "notes": ["A learned potential took the relaxation's first steps, and DFT finished it. No distortion of lower symmetry was looked for, except any that an order of spins or orbitals brings, so the crystal may be unstable against one.", "The hull is built from a list of measured and predicted phases of these elements, in the same method. Most of those were relaxed by a learned potential and then loosely by DFT, which in a few left the potential's cell as it was.", "In our tests the cohesive energies of 22 transition metals missed by 0.4 eV per atom on average, and a compound carries its elements' errors in proportion.", "The states at the Fermi level are averaged over about 0.1 eV.", "A label such as Sr1 counts that element's sites, in the structure's order."], "caution": "Some of these results are doubtful; see the notes after them.", "values": {"formation_energy_eV_per_atom": -0.149, "energy_above_hull_meV_per_atom": 11, "cohesive_energy_eV_per_atom": 3.06, "band_gap_eV": 0.0, "states_at_fermi_level_per_eV_per_atom": 0.63, "unenhanced_sommerfeld_coefficient_mJ_per_K2_per_mol_of_atoms": 1.49, "density_g_per_cm3": 4.15, "volume_Å3_per_atom": 36.63, "magnetic_order": "none", "dimensions_of_bonding": 2, "is_polar": false, "nearest_neighbours_Å": {"Sr–Rh": 2.99}, "neighbours": {"Sr1": "2 Rh at 2.99 Å (90° apart) and 6 Sr (4 at 3.97 and 2 at 3.98 Å)", "Sr2": "3 Rh (2 at 3.12 and 1 at 3.49 Å) and 6 Sr at 3.56 to 3.98 Å", "Rh": "8 Sr (2 at 2.99, 4 at 3.12 and 2 at 3.49 Å)"}, "lowest_mixture_of_other_formulas": [{"formula": "Sr5Rh2", "space_group": "C2/c", "share_of_atoms": 0.75, "formation_energy_eV_per_atom": -0.172, "structure_is_from": "Alexandria"}, {"formula": "Sr6Rh", "space_group": "Pnma", "share_of_atoms": 0.25, "formation_energy_eV_per_atom": -0.127, "structure_is_from": "Alexandria"}], "energy_above_that_mixture_meV_per_atom": 11}, "structure": {"cell": {"a": 4.236, "b": 13.753, "c": 10.06}, "sites": [["Sr", "4c", 0, 0.0897, 0.25], ["Sr", "8f", 0, 0.3485, 0.073], ["Rh", "4c", 0, 0.7432, 0.25]], "relaxed_in": "r²SCAN+rVV10", "before_relaxation": {"source": "a calculated one from the Open Quantum Materials Database", "space_group": "Cmcm", "cell": {"a": 4.261, "b": 13.686, "c": 10.131}, "sites": [["Sr", "4c", 0, 0.0884, 0.25], ["Sr", "8f", 0, 0.3491, 0.0718], ["Rh", "4c", 0, 0.7444, 0.25]]}}, "notes_on_the_results": {"notes": ["The strongest bonds, judged by their lengths, form layers, and the shortest contact between those is Sr–Sr at 4.32 Å.", "The formation energy is relative to fcc Sr (ferromagnetic in r²SCAN+rVV10, unlike the real metal; the moments lower that metal by about 8 meV per Sr atom) and fcc Rh.", "Another structure of this formula, one built by analogy with a form of Eu₃Rh, in space group Pnma, lies 1 meV per atom above the crystal, which counts as a tie, and its volume is about 2% smaller.", "The relaxed crystal is itself among the listed phases, one from OQMD.", "No lower state came from starting with parallel or opposed spins.", "The Sr–Sr contact of 4.32 Å isn't counted as a bond, but is at most 5% longer than the bonds in Sr metal, so the crystal's bonding may well be three-dimensional after all."]}, "run_times": {"relaxation_and_ground_state": ["The learned potential PET-MAD, first guess at the structure, which DFT may not use (8 atoms): 18 s on 4 vCPUs (AMD EPYC).", "r²SCAN+rVV10 single point, 6 runs (8 atoms): from 10 s (120 k-points, light settings) to 41 s (48 k-points, spin-polarised) on 4 vCPUs (AMD EPYC), summing to 2.5 min.", "r²SCAN+rVV10 single point, 3 runs (16 atoms, spin-polarised, light settings): from 16 s (72 k-points) to 27 s (60 k-points) on 16 vCPUs (AMD EPYC), summing to 61 s.", "r²SCAN+rVV10 relaxation, 2 runs (8 atoms): 12 s (144 k-points, 6 steps) and 18 s (288 k-points, 4 steps) on 16 vCPUs (AMD EPYC).", "r²SCAN+rVV10 single point with band energies (8 atoms, 162 k-points, bands at 160 k-points): 16 s on 16 vCPUs (AMD EPYC).", "Together these used 40 vCPU-minutes."]}}